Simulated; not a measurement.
{"formula": "GaAsO4", "space_group": "P3_121", "property": "vacancy", "of": {"defect": "Ga vacancy", "charge": 0}, "method": {"name": "r²SCAN supercell, relaxed in a fixed cell", "program": "dft", "known_error": "In 25 pure metals the vacancy's energy was 0.3 eV from the measured one on average and up to 1.1 eV off, and five vacancies other than O's in compounds with a gap were 0.2 to 1.1 eV too low; no alloy or metallic compound was checked, and of magnetic compounds only two oxides, whose O vacancies were 0.3 and 0.9 eV too high."}, "notes": ["It is in a supercell of 72 atoms that repeats every 10.0 Å.", "In the compound the chemical potential of Ga is at most its element's, and wherever it is lower, the vacancy costs less by as much.", "Only the neutral defect was calculated, though in a crystal with a gap a charged one may cost less.", "The remaining notes are on the crystal's structure and ground state.", "The gap in r²SCAN is typically 20 to 30% too narrow, by our tests."], "structure": {"cell": {"a": 4.999, "c": 11.439}, "sites": [["Ga", "3a", 0.451, 0, "1/3"], ["As", "3b", 0.4491, 0, "5/6"], ["O", "6c", 0.0801, 0.6825, 0.2836], ["O", "6c", 0.1014, 0.7044, 0.7949]], "relaxed_in": "r²SCAN", "starting_structure": "a measured one from the Crystallography Open Database"}, "values": {"formation_energy_with_its_atom_put_in_its_element_eV": 10.42, "the_same_with_no_atom_moved_eV": 11.21, "element_as": "α-Ga (space group Cmce)", "change_of_net_moment_muB": 1.0}, "ground_state": {"method": "r²SCAN", "program": "dft", "energy_above_hull_meV_per_atom": 0, "magnetic_order": "none"}, "notes_on_the_results": {"notes": ["Relaxing moves the nearest atoms: 4 O by 0.09 to 0.52 Å inwards. That counts only the distance from the site, and the whole move is up to 1.10 Å. The distances that shorten by 0.4 Å or more, to under 3.6 Å, are 1 O–O from 3.05 to 1.45 Å, 1 As–O from 3.69 to 2.65 Å, 1 As–O from 4.33 to 2.88 Å, 1 O–O from 3.05 to 2.36 Å, 1 O–O from 3.06 to 2.58 Å, 2 O–O from 3.60 to 3.13 Å and 4 more, which may include new bonds.", "The crystal's gap in r²SCAN is 4.13 eV, and the vacancy leaves 5.0 electrons in it, about 0.6 eV above the valence band (from 0.3 to 0.8 eV in this cell), and 1.0 empty states in it, about 2.1 eV above the valence band. Further filled levels lie up to about 0.2 eV above the valence band.", "A learned potential (PET-OMat) gave DFT its first guess. It also pushed the atoms around this vacancy to look for other minima, and the lowest that it reached in that way led DFT to a higher form. Six further starting structures for DFT had a new bond between two of the vacancy's anions, or one anion moved into the empty site. One of the first kind gave the lowest form. Also relaxed: the same site from a pushed guess, 0.09 eV higher (its largest move is O's 1.18 Å, its shortest new contact is O–O at 1.45 Å and its highest filled level lies about 0.6 eV above the valence band); the same site from a starting structure with bonded anions, 0.17 eV higher (its largest move is O's 1.56 Å, its shortest new contact is O–O at 1.47 Å and its highest filled level lies about 0.9 eV above the valence band); the same site from a starting structure with an anion in the empty site, 0.51 eV higher (its largest move is O's 1.72 Å, its shortest new contact is O–O at 1.39 Å and its highest filled level lies about 1.3 eV above the valence band); the same site from a starting structure with bonded anions, 0.81 eV higher; the same site from a starting structure with an anion in the empty site, 0.88 eV higher; the same site from a starting structure with bonded anions, 1.15 eV higher; the same site from its first guess, 1.34 eV higher."]}, "run_times": {"this_property": ["The learned potential PET-OMat, relaxations of a supercell with a vacancy (71 atoms, 1 defect position): 3.1 min on 16 vCPUs (AMD EPYC).", "r²SCAN relaxation in a fixed cell, 19 runs (9 k-points): from 36 s (72 atoms, 7 steps) to 2.9 min (71 atoms, spin-polarised, 12 steps) on 16 vCPUs (AMD EPYC), summing to 21 min.", "r²SCAN single point, 23 runs (71 atoms, spin-polarised): from 25 s (9 k-points) to 2.2 min (18 k-points) on 16 vCPUs (AMD EPYC), summing to 19 min.", "r²SCAN single point (18 atoms, 72 k-points): 9 s on 4 vCPUs (AMD EPYC).", "r²SCAN single point (18 atoms, 36 k-points): 9 s on 4 vCPUs (Intel Xeon 6975P-C).", "Together these used 12 vCPU-hours.", "Its runs, timed or not, include those on the perfect crystal, but not any shared ones behind its element's energy."]}}